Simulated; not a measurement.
{"capacitor": "A film of wurtzite Zn₀.₆₇Mg₀.₃₃O (0001), 8 cation planes thick, at the polar bulk's lattice, between Pd(111) electrodes", "model": "It's a periodic stack at 0 K, which starts as one domain with abrupt, coherent interfaces, though the search may move their outermost anions. One slab of the electrode joins the film's top to the next image's bottom, which shorts the capacitor. The cell's area is 27.2 Å², each plane has 3 of the film's cations, and the electrodes are strained onto it. The alloy is one ordered arrangement, with the same composition in every layer, and its rarer cations in zigzag chains of neighbours across the film, so its gap can differ from a random alloy's. Unless a change is named, the film starts stoichiometric, in whole bilayers. Polarisation is counted from the flat, layered form's, so it points to the metal-polar face.", "method": "Plane-wave PAW DFT in VASP 6.6.1 at 520 eV, with 6 irreducible k-points, Gaussian smearing of 0.15 eV and no spin. For each face the learned potential PET-MAD proposed structures, from a basin-hopping search of the registry and the outermost atoms' places, at one orientation of the electrode. Where it found several low ones, they were ranked by three DFT steps each, in a film of 6 cation planes whose middle was held as in the bulk. The whole stack's atoms and its third cell vector were then relaxed in r²SCAN+rVV10, with PET-MAD proposing the steps. Every other method is a single point on that structure. A barrier is the distance from the Fermi level to the film's band edge, extrapolated to its outermost cations along the straight line of the electrostatic potential at its middle's atoms, whose slope is the field. In a polar (001) fluorite that line is fitted with a tail from each face, which falls to 31% a plane, so its field is the one that the middle would have without the faces' distortions. r²SCAN+rVV10's edges are those of a crystal that repeats the film's middle, on a Γ-centred mesh and without spin–orbit coupling. Each other method's edges are those, moved by its difference from r²SCAN+rVV10 in the bulk. r²SCAN+rVV10, PBEsol, LDA and RPBE, whose gaps are too small, are each self-consistent in the whole stack. The values with HSE06's edges keep r²SCAN+rVV10's potential and Fermi level in the stack. The polarisation is the Berry phase of the crystal that repeats the middle, and the displacement field adds the electrons' response to the film's field, by PBEsol's optical permittivity. A layer's offset is null where it lacks a fifth or more of the bulk's anions. A contact is a pair within 1.2 times the sum of its covalent radii, and isn't a bond where anions lie between two metals.", "known_errors": "These ideal interfaces miss our marks against measured ones, which are rough, oxidised and full of defects. Our 52 barriers with HSE06's edges are a mean of 0.6 eV (28%) off, counting three that we couldn't calculate as wholly wrong, and their changes between electrodes 0.47 eV (94%), with 71% of signs right. In GaN the Fermi level always came out too near the valence band, by up to 1.2 eV. In our own tests, HSE06 in the whole stack differed from its edges alone by a mean of 0.15 eV, and by up to 0.7 (25%). An electrode twice as thick moved two stacks' barriers by up to 0.07 eV (3%), and Quantum ESPRESSO matched VASP's PBEsol barriers to a mean of 0.01 eV (under 1%). The barriers' changes on switching also miss our mark. Eight are a mean of 0.7 eV (130%) from measured ones, which is worse than guessing no change. SrRuO₃'s screening length on BaTiO₃ is 2.1 and 3.4 times two measured ones. An electrode twice as thick moved two stacks' changes by 0.05 eV (14 and 10%). Faces of nearly the same energy can have very different barriers, and the search can miss a lower one. Between HfO₂, Hf₀.₅Zr₀.₅O₂ and ZrO₂ on one electrode, beyond the usual shift between those films, 30% of the barriers differed by over 0.25 eV (14% of their mean), and the worst by 2.5 eV, which can reverse the change on switching. So such a difference may come from the face that was found, and not from the film or electrode.", "numerical_checks": "The relaxation took 5 DFT points, and left a largest force of 0.027 eV/Å. A single point with spin ended with moments of up to 0.51 µB, on Pd, and an energy 0.273 eV a cell lower. A finer k-mesh moves PBEsol's barriers by up to 0.020 eV (1.3% of its gap), and the voltage across the film from 0.202 to 0.214 V (by 6%). Spin moves r²SCAN+rVV10's barriers by up to 0.090 eV (4.2% of its gap), and the voltage across the film from 0.154 to 0.076 V (by 51%).", "the_film's_bulk": {"lattice": "stress-free", "atoms_in_its_cell": 12, "that_cell's_r²SCAN+rVV10_edges_A": [5.607, 5.609, 5.167], "angles_deg": [90.0, 90.0, 120.0], "gaps_eV": {"r²SCAN+rVV10": 2.15, "PBEsol": 1.62, "LDA": 1.66, "RPBE": 1.83, "HSE06": 3.45}, "the_polar_phase's_r²SCAN+rVV10_polarisation_across_the_film_uC_per_cm2": 82.8, "its_PBEsol_optical_permittivity": 4.1}, "the_electrodes": {"crystal": "fcc Pd", "face": "Pd(111)", "r²SCAN+rVV10_bulk_a_b_c_A": [3.899, 3.899, 3.899], "principal_strains_to_fit_the_film_percent": [1.7, 1.7], "atomic_planes": 5, "atoms_in_its_first_plane": {"Pd": 4}}, "on_switching": {"about": "The downward state is the upward one inverted. Each polarity has its own lowest interfaces, so these include any change in their bonding or registry, which a real electrode may not follow. The effective screening length is ε₀ times the barrier's change over the displacement field's, and is negative where that bonding outweighs the imperfect screening.", "either_electrode": {"electron_barrier_with_the_polarisation_pointing_away_less_towards_it_eV": {"r²SCAN+rVV10": -0.15, "PBEsol": -0.2, "LDA": -0.19, "RPBE": -0.18, "the_methods_agree_in_sign": "yes", "PBEsol_on_a_finer_k-mesh": -0.21, "r²SCAN+rVV10_with_spin": -0.08}, "r²SCAN+rVV10_effective_screening_length_A": -0.008}}, "polarised_upwards": {"outcome": "It stays polar, with 100% of the bulk's polarisation across its middle.", "between_the_outermost_cation_planes_A": 18.15, "barriers_at_the_bottom_and_top_eV": {"HSE06's edges on r²SCAN+rVV10's line-up": {"for_electrons": [1.08, 1.24], "for_holes": [2.37, 2.22]}, "r²SCAN+rVV10": {"for_electrons": [0.69, 0.85], "for_holes": [1.45, 1.3]}, "PBEsol": {"for_electrons": [0.34, 0.54], "for_holes": [1.28, 1.08]}, "LDA": {"for_electrons": [0.36, 0.56], "for_holes": [1.3, 1.11]}, "RPBE": {"for_electrons": [0.51, 0.69], "for_holes": [1.32, 1.14]}, "PBEsol_on_a_finer_k-mesh": {"for_electrons": [0.35, 0.56], "for_holes": [1.28, 1.06]}, "r²SCAN+rVV10_with_spin": {"for_electrons": [0.78, 0.86], "for_holes": [1.36, 1.29]}}, "upward_field_in_the_film_MV_per_cm": {"r²SCAN+rVV10": 0.8, "PBEsol": 1.1, "LDA": 1.1, "RPBE": 1.0}, "r²SCAN+rVV10_in_the_middle": {"upward_polarisation_of_its_structure_at_no_field_uC_per_cm2": 83.0, "upward_displacement_field_uC_per_cm2": 83.3, "strain_across_the_film_percent": 0.0}, "r²SCAN+rVV10_cation_planes_from_the_bottom": {"height_A": [0.0, 2.59, 5.17, 7.75, 10.34, 12.92, 15.51, 18.15], "cations'_offset_above_their_layer's_anions_A": [0.56, 0.61, 0.61, 0.61, 0.61, 0.61, 0.61, 0.67], "that_offset_in_the_bulk_A": [0.61, 0.61, 0.61, 0.61, 0.61, 0.61, 0.61, 0.61], "states_at_the_Fermi_level_per_eV_and_cation": [0.041, 0.0033, 0.00033, 5.7e-05, 0.00015, 0.0011, 0.0082, 0.033], "cations'_mean_Bader_charge_e": [1.41, 1.41, 1.41, 1.41, 1.41, 1.41, 1.4, 1.28]}, "r²SCAN+rVV10_interfaces": {"bottom": {"outermost_cations_to_the_electrode's_first_plane_A": 2.64, "that_plane's_buckling_A": 0.18, "outermost_non-metals'_heights_beyond_those_cations_A": {"O": [0.55, 0.56, 0.57]}, "contacts_from_the_film_to_the_electrode": [{"pair": "O–Pd", "per_nm2": 11.0, "shortest_and_mean_A": [2.17, 2.18]}, {"pair": "Zn–Pd", "per_nm2": 14.7, "shortest_and_mean_A": [2.68, 2.99]}, {"pair": "Mg–Pd", "per_nm2": 11.0, "shortest_and_mean_A": [3.1, 3.11]}], "Bader_charge_of_the_electrode's_nearer_half_e_per_nm2": 2.06, "outermost_non-metals'_mean_Bader_charges_e": {"O": -1.26}, "search": "PET-MAD relaxed 192 structures, and DFT tried 3. In J/m² over the chosen one they had 0.00, 0.02, 0.04 in r²SCAN+rVV10, roughly, and 0.00, 0.01, 0.06 on PET-MAD."}, "top": {"outermost_cations_to_the_electrode's_first_plane_A": 2.3, "that_plane's_buckling_A": 0.16, "outermost_non-metals'_heights_beyond_those_cations_A": {"O": [-0.68, -0.67, -0.67]}, "contacts_from_the_film_to_the_electrode": [{"pair": "Mg–Pd", "per_nm2": 3.7, "shortest_and_mean_A": [2.6, 2.6]}, {"pair": "Zn–Pd", "per_nm2": 22.0, "shortest_and_mean_A": [2.69, 2.71]}], "Bader_charge_of_the_electrode's_nearer_half_e_per_nm2": -2.52, "outermost_non-metals'_mean_Bader_charges_e": {"O": -1.38}, "search": "PET-MAD relaxed 192 structures, and DFT tried 4. In J/m² over the chosen one they had 0.00, 0.03, 0.01, 0.02 in r²SCAN+rVV10, roughly, and 0.00, 0.02, 0.02, 0.05 on PET-MAD."}}, "r²SCAN+rVV10_structure": {"formula": "O24Mg8Zn16Pd20", "cell_A": [[5.607, 0.0, 0.0], [-2.804, 4.858, 0.0], [0.468, 2.396, 31.959]], "atoms_x_y_z_A": "Pd -1.43 2.50 -4.86; Pd 1.34 2.42 -4.86; Pd 0.03 4.85 -4.86; Pd 5.59 0.02 -4.84; Pd 2.77 1.63 -2.78; Pd -0.14 1.62 -2.60; Pd 1.42 3.97 -2.60; Pd -1.37 4.15 -2.59; O 1.84 3.29 -0.57; O -0.89 1.61 -0.56; O -0.98 4.82 -0.55; Zn 2.79 1.63 -0.10; Zn -0.01 3.24 0.04; Mg 5.59 0.00 0.06; O 2.80 1.62 1.91; O 0.00 3.25 2.01; O 0.02 0.00 2.02; Zn 4.66 1.63 2.58; Zn 1.88 3.22 2.58; Mg 1.89 0.02 2.60; O 4.66 1.62 4.56; O 1.86 0.01 4.56; O 1.87 3.24 4.56; Mg 5.60 0.00 5.16; Zn 0.00 3.24 5.16; Zn 2.80 1.62 5.18; O -2.79 4.85 7.13; O 0.00 3.24 7.14; O 2.81 1.61 7.16; Zn -0.92 1.61 7.75; Mg -0.93 4.85 7.75; Zn 1.87 3.24 7.75; O -0.96 4.84 9.71; O 4.67 1.59 9.73; O 1.86 3.23 9.73; Zn -0.01 3.23 10.33; Zn 2.79 1.60 10.33; Mg 2.80 4.84 10.35; O -0.02 3.24 12.31; O 2.78 1.59 12.31; O -2.79 4.84 12.32; Zn 4.66 1.60 12.89; Zn 1.86 3.22 12.90; Mg -0.94 4.85 12.96; O 4.64 1.60 14.87; O 1.83 3.23 14.87; O -0.98 4.84 14.94; Zn -0.03 3.20 15.50; Mg 2.73 4.84 15.51; Zn 2.78 1.63 15.51; O 2.75 4.85 17.47; O -0.01 3.20 17.48; O 2.80 1.63 17.48; Mg -0.96 4.85 17.97; Zn 4.66 1.61 18.24; Zn 1.85 3.23 18.24; Pd 0.49 2.42 20.41; Pd 3.29 2.43 20.42; Pd 1.88 4.85 20.42; Pd -0.92 4.86 20.57; Pd 4.68 1.61 22.67; Pd 3.26 4.03 22.70; Pd 1.87 1.64 22.70; Pd 0.49 4.04 22.71; Pd 0.45 0.81 24.90; Pd 1.87 3.23 24.91; Pd 3.26 0.81 24.91; Pd -0.93 3.24 24.91"}}, "notes_on_the_results": {"doubts": ["In this stack, spin moves r²SCAN+rVV10's barriers by up to 0.090 eV (4.2% of its gap), and the voltage across the film from 0.154 to 0.076 V (by 51%)."]}, "run_times": ["r²SCAN+rVV10 relaxation of the film's bulk crystal in VASP (12 atoms): 1,563 s on 32 vCPUs (AMD EPYC).", "r²SCAN+rVV10, PBEsol, LDA, RPBE, TASK band edges of the film's bulk crystal in VASP (12 atoms): 233 s on 32 vCPUs (AMD EPYC).", "HSE06 band edges of the film's bulk crystal in VASP (12 atoms): 1,247 s on 32 vCPUs (AMD EPYC).", "r²SCAN+rVV10 Berry phases and PBEsol optical permittivity of the film's bulk crystal in VASP (12 atoms): 594 s on 32 vCPUs (AMD EPYC).", "r²SCAN+rVV10 relaxation of an electrode's bulk crystal in VASP (4 atoms): 240 s on 16 vCPUs (AMD EPYC).", "search for an interface's structure with the learned potential PET-MAD, 2 runs (44 atoms): 178 to 224 s each on 32 vCPUs (AMD EPYC).", "first relaxation of a capacitor with the learned potential PET-MAD, 7 runs (56 to 68 atoms): 14 to 21 s each on 8 vCPUs (AMD EPYC, Intel Xeon).", "r²SCAN+rVV10 relaxation of a capacitor in VASP, with steps from PET-MAD, 7 runs (56 to 68 atoms): 1,241 to 2,226 s each on 32 vCPUs (AMD EPYC, Intel Xeon).", "r²SCAN+rVV10 single point of a capacitor in VASP, with Bader charges by critic2 (68 atoms): 1,098 s on 32 vCPUs (AMD EPYC).", "PBEsol, LDA, RPBE single points of a capacitor in VASP (68 atoms): 691 s on 32 vCPUs (Intel Xeon).", "PBEsol single point of a capacitor in VASP (68 atoms): 646 s on 32 vCPUs (AMD EPYC).", "r²SCAN+rVV10 single point of a capacitor with spin in VASP (68 atoms): 1,389 s on 32 vCPUs (AMD EPYC).", "r²SCAN+rVV10 band edges and Berry phase of a crystal that repeats the film's middle in VASP (12 atoms): 99 s on 32 vCPUs (AMD EPYC)."]}